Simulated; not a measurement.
{"formula": "LaRhIn", "space_group": "C2/m", "property": "orbital make-up of the electronic states", "method": {"name": "r²SCAN, with Löwdin's projections of the states", "program": "our DFT code", "known_error": "In our tests on 61 crystals, our DFT code and VASP agreed within 0.05 eV on a centre and 1 point on a share nine times in ten, but another choice of orbitals often changes a share by 10 to 60% of itself, and typically moves a centre by 0.1 eV, or by 0.3 for an early metal's d and 0.7 for a metal's p."}, "notes": ["Our DFT code projects the states on free atoms' orbitals, made orthogonal by Löwdin's method, and our own script averages over energy, so counts and shares are approximate.", "A shell's centre is the mean energy of the middle 80% of its filled states, over all its element's atoms, and its marks are the means around their 10% and 90% points. Its count includes its share of the bonds, so a formally empty shell has one too.", "Energies are from the Fermi level, and states are counted down to −12 eV, or −17 for La 5d, In 5s and In 5p. A shell may have gaps between its marks, so its centre is a mean and needn't be a level. Weight in a distant band can pull a mark far out, and the centre too.", "Densities of states are of both spins, and are converged to about 5%, except beside narrow peaks and in dips. Those at the Fermi level are averaged over about 0.1 eV, so beside a steep edge they take in its tail.", "The rest of the states lies in shells that aren't named, such as most elements' outer s, or in no orbital, as between the atoms. Most metals' empty p shells aren't projected on, so their neighbours' counts and shares take in part of that weight.", "The d shell of La is wide enough to take in part of the neighbours' states, so its weight in the filled states and at the Fermi level can be too high.", "The f shell of La is empty in the free atom, so its count is mixed in from other states, and its weight in the filled states and at the Fermi level depends much on the projection.", "These states are calculated without spin–orbit coupling, which would split In 5p."], "structure": {"cell": {"a": 11.875, "b": 4.821, "c": 5.188, "beta": 103.43}, "sites": [["La", "4i", 0.1306, 0, 0.3196], ["Rh", "4i", 0.1963, 0, 0.8527], ["In", "4i", 0.4162, 0, 0.2002]], "relaxed_in": "r²SCAN", "starting_structure": "a calculated one from the Alexandria database"}, "values": {"filled_shells": {"La 5d": {"electrons_per_atom": 2.1, "centre_eV": -2.33, "lower_mark_eV": -5.1, "upper_mark_eV": -0.4}, "La 4f": {"electrons_per_atom": 0.2, "centre_eV": -1.75, "lower_mark_eV": -3.2, "upper_mark_eV": -0.3}, "Rh 4d": {"electrons_per_atom": 8.3, "centre_eV": -2.43, "lower_mark_eV": -3.5, "upper_mark_eV": -1.2}, "In 5s": {"electrons_per_atom": 1.1, "centre_eV": -5.75, "lower_mark_eV": -6.9, "upper_mark_eV": -2.4}, "In 5p": {"electrons_per_atom": 2.1, "centre_eV": -2.06, "lower_mark_eV": -4.8, "upper_mark_eV": -0.3}}, "states_at_the_fermi_level_per_eV_per_atom": 0.53, "mean_states_per_eV_per_atom_in_ranges_from_the_fermi_level": {"−1.5 to 0 eV": 0.7, "−0.3 to 0 eV": 0.64, "0 to 0.3 eV": 0.44, "0 to 1.5 eV": 0.56}, "shares_at_the_fermi_level_percent": {"In 5p": 33, "La 5d": 27, "Rh 4d": 26, "La 4f": 4, "In 5s": 2, "the rest": 8}, "states_at_the_fermi_level_per_eV_per_atom_of_its_element": {"La 5d": 0.42, "La 4f": 0.071, "Rh 4d": 0.41, "In 5s": 0.035, "In 5p": 0.52}}, "ground_state": {"method": "r²SCAN", "program": "our DFT code", "energy_above_hull_meV_per_atom": 0, "magnetic_order": "none"}, "notes_on_the_results": {"notes": ["Within 1.5 eV of the Fermi level the density of states, per eV and atom and averaged over about 0.1 eV, is highest (1.04) at −1.20 eV. Within 1.5 eV of the Fermi level it is lowest (0.34) at +0.40 eV."]}, "run_times": {"this_property": ["Our DFT code, r²SCAN single point with density of states (6 atoms, 448 k-points, 2,925-point k-mesh for the density of states): 30 s on 16 vCPUs (AMD EPYC)."]}}